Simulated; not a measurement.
{"formula": "TiB2", "space_group": "P6/mmm", "property": "the elastic constants, and the bulk, shear and Young's moduli", "method": {"name": "small strains, starting from the crystal as relaxed in SCAN", "program": "VASP 6.6.1", "run_in": "SCAN", "as_run": ["VASP strained the relaxed crystal, in SCAN."], "in_general": "The cell is strained slightly along each independent direction, its atoms are relaxed, and the elastic constants are read from the stresses, in the ground state's own method and magnetic order. The moduli are Hill's means for a dense polycrystal at 0 K. They say how a perfect crystal gives at first, and nothing of when it yields or breaks. Our DFT code, VASP or ABINIT gives the forces and stresses, and our own scripts fit the constants to them. Outside our DFT code they also relax the atoms, and they correct VASP's stress for its cutoff."}, "notes": ["VASP strained the relaxed crystal, in SCAN."], "structure": {"cell": {"a": 3.017, "c": 3.221}, "sites": [["Ti", "1a", 0, 0, 0], ["B", "2d", "1/3", "2/3", 0.5]], "relaxed_in": "SCAN", "starting_structure": "a measured one from the Crystallography Open Database"}, "values": {"bulk_modulus_in_GPa": 264, "shear_modulus_in_GPa": 269, "Young's_modulus_in_GPa": 603}, "notes_on_the_results": {"notes": ["Elastic constants in GPa (atoms relaxed under strains of about 2%, x along a and y in the plane of a and b): C₁₁ = 685, C₁₂ = 66.9, C₁₃ = 107, C₃₃ = 469, C₄₄ = 268.", "A polycrystal, by Hill's mean: bulk modulus 264 GPa, shear modulus 269 GPa, Young's modulus 603 GPa, Poisson's ratio 0.12."]}, "run_times": {"this_calculation": ["The learned potential PET-OMat, finite-difference Hessian to precondition DFT's relaxation, 4 runs (3 atoms): 1 to 9 s each on 4 vCPUs (Intel Xeon), summing to 19 s.", "VASP, SCAN relaxation in a fixed cell for the elastic constants, 4 runs (3 atoms, 13,248 k-points): from 36 s (1 step) to 7.0 min (2 steps) on 16 vCPUs (AMD EPYC), summing to 14 min.", "Together these used 3.7 vCPU-hours."]}}